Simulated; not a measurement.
{"formula": "Ba2OSe", "space_group": "P4/nmm", "property": "orbital make-up of the electronic states", "method": {"name": "r²SCAN+rVV10, with Löwdin's projections of the states", "program": "our DFT code", "known_error": "In our tests on 61 crystals, our DFT code and VASP agreed within 0.05 eV on a centre and 1 point on a share nine times in ten, but another choice of orbitals often changes a share by 10 to 60% of itself, and typically moves a centre by 0.1 eV, or by 0.3 for an early metal's d and 0.7 for a metal's p."}, "notes": ["Our DFT code projects the states on free atoms' orbitals, made orthogonal by Löwdin's method, and our own script averages over energy, so counts and shares are approximate.", "A shell's centre is the mean energy of the middle 80% of its filled states, over all its element's atoms, and its marks are the means around their 10% and 90% points. Its count includes its share of the bonds, so a formally empty shell has one too.", "What a shell has below the lowest energy that is counted, as in the 2s bands of N, O and F, is left out, so its count can be short.", "Energies are from the valence-band top, and states are counted down to −12 eV, or −17 for Ba 5p. A shell may have gaps between its marks, so its centre is a mean and needn't be a level. Weight in a distant band can pull a mark far out, and the centre too.", "The shares of the highest filled and the lowest empty state are means over any states that are degenerate with them. Those within 0.3 eV can differ, since a flatter band nearby can outweigh that state.", "The rest of the states lies in shells that aren't named, such as most elements' outer s, or in no orbital, as between the atoms. Most metals' empty p shells aren't projected on, so their neighbours' counts and shares take in part of that weight.", "The empty d shell of Ba is projected on for the shares, and not for the counts.", "The d shell of Ba is wide enough to take in part of the neighbours' states, so its weight in the filled states can be too high.", "These states are calculated without spin–orbit coupling, which would split Ba 5p and Se 4p.", "The remaining notes are on the crystal's structure and ground state.", "The gap in r²SCAN+rVV10 is typically 20 to 30% too narrow, by our tests."], "structure": {"origin_choice": 2, "cell": {"a": 4.903, "c": 9.677}, "sites": [["Ba", "2a", 0.75, 0.25, 0], ["Ba", "2c", 0.25, 0.25, 0.3445], ["O", "2c", 0.25, 0.25, 0.0948], ["Se", "2c", 0.25, 0.25, 0.6996]], "relaxed_in": "r²SCAN+rVV10", "starting_structure": "a calculated one from the Alexandria database"}, "values": {"filled_shells": {"Ba 5p": {"electrons_per_atom": 5.9, "centre_eV": -11.51, "lower_mark_eV": -12.2, "upper_mark_eV": -10.5}, "O 2p": {"electrons_per_atom": 5.4, "centre_eV": -1.3, "lower_mark_eV": -2.1, "upper_mark_eV": -0.5}, "Se 4p": {"electrons_per_atom": 5.4, "centre_eV": -0.73, "lower_mark_eV": -1.4, "upper_mark_eV": -0.3}}, "shares_within_0.3_eV_of_the_valence_band_top_percent": {"Se 4p": 60, "O 2p": 31, "Ba 5d": 5, "the rest": 4}, "shares_within_0.3_eV_of_the_conduction_band_bottom_percent": {"Ba 5d": 95, "Se 4p": 2, "the rest": 3}, "shares_of_the_highest_filled_state_percent": {"Se 4p": 59, "O 2p": 35, "Ba 5d": 2, "the rest": 4}, "shares_of_the_lowest_empty_state_percent": {"Ba 5d": 97, "the rest": 3}}, "ground_state": {"method": "r²SCAN+rVV10", "program": "our DFT code", "energy_above_hull_meV_per_atom": 29, "magnetic_order": "none"}, "notes_on_the_results": {"notes": ["The highest energy at which Ba 5p holds most of the states is −10.57 eV, with no empty range between that and the next filled states."]}, "run_times": {"this_property": ["Our DFT code, r²SCAN+rVV10 single point with density of states, 2 runs (8 atoms, 75 k-points, 864-point k-mesh for the density of states): 14 to 15 s each on 16 vCPUs (AMD EPYC).", "Of these, the runs added for the analysis of the shells (methods run: r²SCAN+rVV10) used 3.7 vCPU-minutes.", "Of these, the runs added for the analysis of the band edges (methods run: r²SCAN+rVV10) used 4.0 vCPU-minutes.", "A calculation may also rest on runs that weren't added for it."]}}